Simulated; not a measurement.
{"formula": "Cu2ZnIn2S5", "space_group": "Cm", "property": "point defect", "of": {"defect": "Cu vacancy", "site": ["Cu", "2a", 0.1998, 0, 0.2017]}, "method": {"name": "HSE06 supercell at one k-point, with the atoms held where r²SCAN left them after a search in PBEsol, and corrected for its size", "program": "VASP 6.6.1, with our DFT code for the band gap and the permittivities, and pydefect 0.10.1 for the correction"}, "notes": ["A shallow level's depth isn't the hybrid's own, since the model takes its mass and permittivity from the study in r²SCAN.", "The remaining notes are on the crystal's structure and ground state.", "r²SCAN puts Cu's and Ag's filled d levels too high, so such a compound's gap is typically 0.6 to 1.1 eV too narrow, and can close."], "caution": "Some of these results are doubtful; see the notes after them.", "values": {"host_band_gap_eV": 1.16, "stable_charges": [0, -1], "transition_levels": [{"charges": "0/-1", "above_valence_band_eV": 0.09, "below_conduction_band_eV": 1.07, "kind": "shallow acceptor"}]}, "structure": {"cell": {"a": 20.263, "b": 3.91, "c": 5.477, "beta": 105.68}, "sites": [["Cu", "2a", 0, 0, 0], ["Cu", "2a", 0.1998, 0, 0.2017], ["Zn", "2a", 0.4062, 0, 0.4154], ["In", "2a", 0.5965, 0, 0.6031], ["In", "2a", 0.8025, 0, 0.8183], ["S", "2a", 0.1005, 0, 0.3269], ["S", "2a", 0.3004, 0, 0.5311], ["S", "2a", 0.4963, 0, 0.7749], ["S", "2a", 0.7001, 0, 0.98], ["S", "2a", 0.9073, 0, 0.1755]], "relaxed_in": "r²SCAN", "starting_structure": "a calculated one from the Materials Project"}, "ground_state": {"method": "r²SCAN", "program": "our DFT code", "energy_above_hull_meV_per_atom": 12, "magnetic_order": "none"}, "notes_on_the_results": {"notes": ["Charges from +1 to −1 were calculated, in a supercell of 50 atoms whose images lie 9.5 Å apart. There, at one mean-value k-point, away from Γ, VASP relaxed seven defect structures with PBEsol, and then, with r²SCAN, the best at each charge that the defect held. A relaxation stops, often at its first step in the second functional, once it is predicted to gain under 4 meV more in the first or 8 meV in the second, and that gain is counted. One that runs out of steps may have up to 50 meV left. The size correction (after Kumagai and Oba) uses a static permittivity of 10.5 to 10.9 by axis, from our DFT code's perturbation theory with r²SCAN. That functional gives this crystal a direct gap of only 0.32 eV, so the permittivity is a rough one, from a coarse k-mesh that avoids the points of high symmetry. Of two sites it is on the one that is lowest at a charge of −1, by 0.28 eV in PBEsol. Its other charges were started only there, and on another site its levels may differ.", "VASP then ran HSE06 on two of the defect's structures and on the perfect cell, with the atoms held. Those are the states that were stable in r²SCAN or might become so, and the hybrid hasn't tested any other charge. The valence-band top is the perfect cell's highest level, moved by r²SCAN's step from its k-point to the true top, and the gap of 1.2 eV is HSE06's by our DFT code.", "As the Fermi level rises through the gap, the defect's charge goes from 0 to −1. (0/−1) is shallow: no deeper state of its hole was found, and a hydrogen-like model with a calculated band mass of 0.74 free-electron masses binds it by roughly 0.088 eV. No positive state was found to be stable in the gap.", "Counting from the valence-band top, the study from r²SCAN's energies, in the same gap, has (0/−1) shallow, about 0.088 eV from the valence-band top by a hydrogen-like model.", "At a charge of −1, its 4 nearest S (at first 2.29 to 2.33 Å away) move about 0.05 Å inwards.", "In HSE06 some of the charge is in a band at a charge of 0, so that state is left out.", "These further numbers aren't settled. A state at a charge of 0 isn't counted, since some of the charge is in a band. If it is counted, then by HSE06's own states, at 0 and −1, (0/−1) lies 0.01 eV above the valence-band top. The energy of so spread a hole depends on the cell. At its one k-point, the perfect crystal's highest filled level lies 0.32 eV below the valence-band top, and the hole gains up to 0.13 eV by exchange with itself."], "on_the_method": {"known_error": "This sort of defect wasn't checked systematically, but donors' levels deeper than 0.1 eV were 0.3 eV from measured ones on average, and anion vacancies' 0.5 eV."}}, "run_times": {"this_property": ["Our DFT code, r²SCAN single point (10 atoms, 48 k-points): 11 s on 4 vCPUs (Intel Xeon 6975P-C).", "Our DFT code, HSE06 single point (10 atoms, 100 k-points): 2.9 min on 16 vCPUs (AMD EPYC).", "Our DFT code, r²SCAN single point with band energies (10 atoms, 100 k-points, bands at 4 k-points): 15 s on 4 vCPUs (AMD EPYC).", "Our DFT code, r²SCAN DFPT permittivity and Born charges with their ground state (10 atoms, 48 k-points): 2.2 min on 16 vCPUs (AMD EPYC).", "Our DFT code, r²SCAN DFPT Γ-point phonons with their ground state (10 atoms, 48 k-points): 14 min on 16 vCPUs (AMD EPYC).", "pydefect, finite-size charge corrections, 8 runs: 2 to 3 s each on 4 vCPUs, summing to 21 s.", "Its runs, timed or not, include those on the perfect crystal, and the semilocal search for the defect's structures."]}}